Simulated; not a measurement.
{"formula": "La3MgNi3", "space_group": "Cmcm", "property": "relaxed structure and formation energy", "method": {"name": "r²SCAN", "program": "dft", "known_error": "On alloys and other crystals with few anions or none in our tests, it missed measured formation enthalpies by 0.05 eV per atom and volumes by 1.5% on average. Its competing phases and elements may have used any of our builds. Put on one zero, their energies agreed within 0.13 meV per atom in nine of ten, but about one magnetic run in fifty ended in another state."}, "notes": ["A learned potential took the relaxation's first steps, and DFT finished it. No distortion of lower symmetry was looked for, except any that an order of spins or orbitals brings, so the crystal may be unstable against one.", "The hull is built from a list of measured and predicted phases of these elements, in the same method. Most of those were relaxed by a learned potential and then loosely by DFT, which in a few left the potential's cell as it was.", "In our tests the cohesive energies of 22 transition metals missed by 0.4 eV per atom on average, and a compound carries its elements' errors in proportion.", "The states at the Fermi level are averaged over about 0.1 eV.", "A label such as La1 counts that element's sites, in the structure's order.", "The formation energy is relative to double hcp La, hcp Mg and ferromagnetic fcc Ni.", "Our list of phases has no other structure of this formula, so none was compared."], "values": {"formation_energy_eV_per_atom": -0.208, "energy_above_hull_meV_per_atom": 45, "cohesive_energy_eV_per_atom": 4.13, "band_gap_eV": 0.0, "states_at_fermi_level_per_eV_per_atom": 0.83, "unenhanced_sommerfeld_coefficient_mJ_per_K2_per_mol_of_atoms": 1.96, "density_g_per_cm3": 6.58, "volume_Å3_per_atom": 22.24, "magnetic_order": "none", "dimensions_of_bonding": 3, "is_polar": false, "nearest_neighbours_Å": {"Ni–Ni": 2.57, "Mg–Ni": 2.69, "La–Ni": 2.93}, "neighbours": {"La1": "7 Ni (2 at 2.96, 1 at 3.05 and 4 at 3.21 Å), 6 La (2 at 3.48 and 4 at 3.71 Å) and 2 Mg at 3.52 Å", "La2": "6 Ni at 2.93 to 3.10 Å, 3 Mg at 3.35 Å and 5 La (1 at 3.48, 2 at 3.71 and 2 at 3.83 Å)", "Mg": "4 Ni at 2.69 Å and 8 La (6 at 3.35 and 2 at 3.52 Å) [distorted icosahedron]", "Ni1": "2 Ni at 2.57 Å (120° apart) and 7 La (2 at 2.96, 1 at 3.05 and 4 at 3.10 Å)", "Ni2": "2 Ni at 2.57 and 3.11 Å, 2 Mg at 2.69 Å and 6 La at 2.93 to 3.21 Å"}, "lowest_mixture_of_other_formulas": [{"formula": "La2MgNi2", "space_group": "P4/mbm", "share_of_atoms": 0.714, "formation_energy_eV_per_atom": -0.248, "structure_is_from": "the Materials Project"}, {"formula": "LaNi", "space_group": "Cmcm", "share_of_atoms": 0.286, "formation_energy_eV_per_atom": -0.264, "structure_is_from": "the Materials Project"}], "energy_above_that_mixture_meV_per_atom": 45}, "structure": {"cell": {"a": 4.394, "b": 10.087, "c": 14.051}, "sites": [["La", "4c", 0, 0.016, 0.25], ["La", "8f", 0, 0.2971, 0.1062], ["Mg", "4a", 0, 0, 0], ["Ni", "4c", 0, 0.7133, 0.25], ["Ni", "8f", 0, 0.4133, 0.5916]], "relaxed_in": "r²SCAN", "before_relaxation": {"source": "a calculated one from the Alexandria database", "space_group": "Cmcm", "cell": {"a": 4.051, "b": 10.782, "c": 14.604}, "sites": [["La", "4c", 0, 0.0255, 0.25], ["La", "8f", 0, 0.2961, 0.1073], ["Mg", "4a", 0, 0, 0], ["Ni", "4c", 0, 0.7337, 0.25], ["Ni", "8f", 0, 0.4023, 0.6026]]}}, "notes_on_the_results": {"notes": ["No lower state came from starting with parallel or opposed spins."]}, "run_times": {"relaxation_and_ground_state": ["The learned potential PET-OMat, first guess at the structure, which DFT may not use (14 atoms): 11 s on 4 vCPUs (AMD EPYC).", "r²SCAN single point, 2 runs (14 atoms): 29 s (120 k-points, light settings) and 43 s (40 k-points, spin-polarised) on 4 vCPUs (Intel Xeon).", "r²SCAN single point, 9 runs: from 9 s (14 atoms, 288 k-points) to 56 s (28 atoms, 60 k-points, spin-polarised, light settings) on 16 vCPUs, summing to 4.0 min.", "r²SCAN relaxation, 2 runs (14 atoms): 28 s (288 k-points, 5 steps) and 38 s (180 k-points, 8 steps) on 16 vCPUs (Intel Xeon).", "r²SCAN single point with band energies (14 atoms, 160 k-points, bands at 147 k-points): 42 s on 16 vCPUs (Intel Xeon).", "Together these used 98 vCPU-minutes."]}}